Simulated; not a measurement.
{"material": "amorphous Ga₀.₆Er₀.₄O₁.₀₉N₀.₂₇ on 4H-SiC", "family": "amorphous insulators on GaN and silicon carbide", "design": {"channel": "4H-SiC", "host": "Ga", "guest": "Er", "share": 0.4, "nitrogen": 0.2}, "what": "one cell of amorphous Ga₀.₆Er₀.₄O₁.₀₉N₀.₂₇", "formula": "Er20Ga30N14O54", "method": "Quenched from the melt with the learned potential PET-MAD, which also gave the vibrations, and relaxed with its cell in r²SCAN (our DFT code). The gap with vibrations is from one snapshot, so its difference from the gap at rest is noisy. A gap is at Γ. It passes over one filled level for every 20 anions, and up to as many empty ones that are spread over fewer than ten atoms. The optical permittivity is from r²SCAN in VASP.", "check_against_measurements": {"summary": "Barriers for holes were compared with 18 photoemission values from three groups, mostly of simple oxides on GaN. A change of insulator within one group's values was 0.63 eV off, against 1.03 eV for predicting no change, but among the metal oxides alone it was hardly better than predicting no change. Barriers for electrons failed the same check (1.6 eV off, no better than no change), and oxynitrides, the interface's own dipole and the other properties are unchecked.", "properties": {"barrier for holes": {"bar": "missed, with an error in a change of 0.63 eV, where 0.5 was allowed and predicting no change gives 1.03", "least_change_taken_as_resolved": "0.65 eV"}}, "failed": {"barrier for electrons": "an error in a change of 1.63 eV, against a bar of 0.50 and 1.60 for predicting no change"}}, "known_limit": "Against 12 measured cases on GaN and SiC, ten of this method's conduction edges were within about 0.8 eV, as often high as low. MgO's was about 3 eV too low, and that of an oxide of Al and Ti 1.5 eV too high. So a change in the barrier for electrons between insulators was no better than predicting none. Where our DFT code holds a lanthanide's 4f shell in the core, it uses pslibrary's PAW files with an added f projector. That projector was set by agreement with VASP, so a repeat in VASP isn't wholly independent.", "caveats": ["The learned potential treated Er as Y. DFT has Er with its 4f shell in the core, so the edges leave out any 4f levels.", "By our own rule, a cell is partly crystallised if its cations' strongest Bragg peak is over half a perfect crystal's. Glassy ones have 0.15 to 0.4 of it, and some lie between.", "The hybrid's gaps of these glasses can miss those of real films by about 2 eV either way. Silica's is 9.9 eV against a measured 8.9 (Afanas'ev and Stesmans, 2000), and MgO's barriers on GaN are 2.3 eV for holes and 0.1 for electrons, against a measured 1.2 and 2.8 (Supardan and colleagues, 2019)."], "quench_ps": 14.1, "partly_crystallised": false, "density_g_cm3": 6.987, "optical_permittivity_zz": 4.033, "gap_ev": {"r2scan": 2.761, "hse06": 3.693, "dielectric_dependent_pbe0": 4.403, "dielectric_dependent_pbe0_with_vibrations": 4.208}, "cations": {"Er": {"anions_around": 6.25, "median_bond_angstrom": 2.297}, "Ga": {"anions_around": 4.167, "median_bond_angstrom": 1.891}}, "largest_force_left_ev_angstrom": 0.031, "structure_from_learned_potential": {"lattice_angstrom": [[11.652, 0.0, 0.0], [0.0, 11.652, 0.0], [0.0, 0.0, 11.652]], "sites_fractional": [["O", 0.4411, 0.8257, 0.4115], ["O", 0.1527, 0.4368, 0.3052], ["Ga", 0.5713, 0.7416, 0.4296], ["O", 0.9351, 0.3504, 0.4536], ["Ga", 0.7496, 0.8318, 0.6206], ["Er", 0.6408, 0.3335, 0.7207], ["Er", 0.9611, 0.749, 0.0445], ["Ga", 0.5597, 0.4657, 0.4266], ["O", 0.447, 0.991, 0.8172], ["Ga", 0.8189, 0.8104, 0.3074], ["O", 0.1743, 0.6782, 0.9368], ["Ga", 0.7021, 0.7527, 0.0797], ["Ga", 0.3254, 0.0026, 0.9284], ["N", 0.7908, 0.2219, 0.2754], ["Er", 0.0894, 0.5056, 0.8625], ["Ga", 0.6569, 0.3344, 0.0142], ["Er", 0.7333, 0.531, 0.2143], ["O", 0.1633, 0.4529, 0.0314], ["O", 0.0909, 0.6918, 0.1849], ["Er", 0.6701, 0.0021, 0.1137], ["O", 0.971, 0.5798, 0.4762], ["Er", 0.4296, 0.5489, 0.6583], ["O", 0.1299, 0.6665, 0.7194], ["Er", 0.7807, 0.5865, 0.5385], ["O", 0.2651, 0.0231, 0.5435], ["O", 0.2963, 0.4731, 0.7978], ["Er", 0.2315, 0.6174, 0.0959], ["Ga", 0.286, 0.43, 0.4014], ["O", 0.6016, 0.898, 0.5992], ["O", 0.0224, 0.056, 0.7746], ["O", 0.6646, 0.0578, 0.9374], ["O", 0.4878, 0.1092, 0.513], ["O", 0.9091, 0.4583, 0.2336], ["Er", 0.3515, 0.3323, 0.9246], ["O", 0.3666, 0.7343, 0.6745], ["O", 0.8983, 0.7386, 0.6255], ["N", 0.4243, 0.5395, 0.0813], ["O", 0.5624, 0.158, 0.7181], ["O", 0.1743, 0.056, 0.9546], ["Ga", 0.0901, 0.8301, 0.2628], ["Ga", 0.9833, 0.7218, 0.7676], ["Ga", 0.2349, 0.376, 0.6744], ["Ga", 0.7782, 0.3222, 0.4159], ["Ga", 0.8869, 0.3123, 0.1662], ["N", 0.3248, 0.308, 0.1291], ["O", 0.2123, 0.8949, 0.3411], ["O", 0.5041, 0.3835, 0.573], ["O", 0.787, 0.8592, 0.9956], ["Ga", 0.4474, 0.4055, 0.1751], ["N", 0.4278, 0.7243, 0.9022], ["Ga", 0.271, 0.7307, 0.8187], ["Er", 0.3803, 0.0958, 0.6672], ["Ga", 0.0145, 0.7478, 0.5003], ["N", 0.7195, 0.4743, 0.3988], ["O", 0.2637, 0.086, 0.2225], ["O", 0.7349, 0.7705, 0.453], ["O", 0.3963, 0.1436, 0.9703], ["O", 0.0336, 0.903, 0.132], ["Ga", 0.5443, 0.1384, 0.8797], ["Er", 0.6686, 0.0797, 0.5743], ["O", 0.078, 0.4441, 0.6729], ["Ga", 0.4533, 0.6206, 0.231], ["O", 0.966, 0.8209, 0.3682], ["Ga", 0.1056, 0.951, 0.8565], ["O", 0.5565, 0.523, 0.8042], ["O", 0.8075, 0.2285, 0.783], ["N", 0.5507, 0.3046, 0.9013], ["O", 0.6919, 0.7311, 0.7335], ["O", 0.1628, 0.685, 0.4757], ["Ga", 0.5038, 0.5841, 0.9468], ["O", 0.7866, 0.9588, 0.2563], ["N", 0.9325, 0.6194, 0.8822], ["N", 0.2646, 0.2358, 0.7504], ["Ga", 0.1705, 0.3567, 0.1582], ["Er", 0.9721, 0.0187, 0.5892], ["O", 0.9199, 0.1118, 0.9969], ["O", 0.3553, 0.9306, 0.0643], ["Er", 0.751, 0.5875, 0.8376], ["O", 0.2446, 0.8915, 0.816], ["O", 0.0517, 0.1913, 0.6018], ["N", 0.8156, 0.7078, 0.1841], ["O", 0.7433, 0.2613, 0.5617], ["Ga", 0.138, 0.5695, 0.5828], ["Er", 0.9195, 0.3248, 0.6453], ["Er", 0.1901, 0.1129, 0.399], ["Ga", 0.1089, 0.19, 0.7571], ["Er", 0.0747, 0.0805, 0.1179], ["Er", 0.8353, 0.9977, 0.8715], ["Er", 0.2676, 0.8347, 0.5218], ["O", 0.3622, 0.7434, 0.1834], ["O", 0.0418, 0.2665, 0.153], ["N", 0.8161, 0.3487, 0.0218], ["Ga", 0.9986, 0.4647, 0.3637], ["Er", 0.5205, 0.8239, 0.7521], ["O", 0.8263, 0.0461, 0.4747], ["N", 0.5259, 0.1002, 0.1999], ["Ga", 0.6208, 0.2284, 0.2446], ["N", 0.6055, 0.37, 0.1613], ["N", 0.2717, 0.4789, 0.5543], ["O", 0.6575, 0.6171, 0.0057], ["O", 0.986, 0.8514, 0.8665], ["O", 0.8086, 0.966, 0.6849], ["Er", 0.3822, 0.9264, 0.2585], ["Ga", 0.8645, 0.0819, 0.3278], ["O", 0.0245, 0.3042, 0.8388], ["O", 0.0232, 0.0808, 0.3205], ["O", 0.7828, 0.4714, 0.6884], ["Ga", 0.8919, 0.2517, 0.9171], ["O", 0.5625, 0.6125, 0.5275], ["O", 0.3078, 0.269, 0.4245], ["Ga", 0.3855, 0.1587, 0.1413], ["Ga", 0.4579, 0.2548, 0.4739], ["Ga", 0.4334, 0.7982, 0.042], ["O", 0.5719, 0.8412, 0.1106], ["O", 0.0814, 0.8742, 0.5748], ["O", 0.5736, 0.2944, 0.3807], ["O", 0.5931, 0.6632, 0.2858], ["N", 0.4223, 0.4863, 0.3268]]}, "structure_after_r2scan": {"lattice_angstrom": [[11.332, 0.126, 0.048], [0.126, 12.015, -0.16], [0.048, -0.16, 11.344]], "sites_fractional": [["O", 0.4402, 0.8268, 0.4136], ["O", 0.1545, 0.4448, 0.2986], ["Ga", 0.567, 0.7344, 0.4263], ["O", 0.942, 0.3512, 0.4518], ["Ga", 0.7471, 0.8361, 0.6214], ["Er", 0.6391, 0.3409, 0.7201], ["Er", 0.9609, 0.7529, 0.0434], ["Ga", 0.5611, 0.4671, 0.4225], ["O", 0.4397, 0.9804, 0.8041], ["Ga", 0.814, 0.8163, 0.309], ["O", 0.1729, 0.6674, 0.9479], ["Ga", 0.6969, 0.7504, 0.0811], ["Ga", 0.3312, 0.0011, 0.9277], ["N", 0.796, 0.2229, 0.274], ["Er", 0.0871, 0.5089, 0.8617], ["Ga", 0.6656, 0.3442, 0.012], ["Er", 0.7391, 0.5351, 0.2112], ["O", 0.1598, 0.4459, 0.027], ["O", 0.0789, 0.6949, 0.1884], ["Er", 0.6602, 0.9927, 0.1147], ["O", 0.972, 0.5788, 0.4796], ["Er", 0.4266, 0.5501, 0.6587], ["O", 0.1287, 0.659, 0.7252], ["Er", 0.7773, 0.5902, 0.5446], ["O", 0.2676, 0.0232, 0.538], ["O", 0.2969, 0.4701, 0.8007], ["Er", 0.2183, 0.6034, 0.1091], ["Ga", 0.2878, 0.4304, 0.3991], ["O", 0.6015, 0.9154, 0.6141], ["O", 0.0313, 0.0561, 0.7658], ["O", 0.6674, 0.0617, 0.9421], ["O", 0.502, 0.119, 0.5135], ["O", 0.9128, 0.4564, 0.2267], ["Er", 0.3468, 0.331, 0.9226], ["O", 0.3625, 0.7291, 0.6671], ["O", 0.8962, 0.7364, 0.6259], ["N", 0.4162, 0.5341, 0.0782], ["O", 0.5598, 0.1669, 0.7276], ["O", 0.1775, 0.0567, 0.9547], ["Ga", 0.0842, 0.8331, 0.2623], ["Ga", 0.9804, 0.7241, 0.7712], ["Ga", 0.236, 0.3769, 0.6723], ["Ga", 0.7787, 0.3261, 0.4145], ["Ga", 0.8906, 0.3096, 0.1644], ["N", 0.328, 0.3055, 0.129], ["O", 0.2103, 0.8862, 0.3417], ["O", 0.5054, 0.3887, 0.5776], ["O", 0.7772, 0.8568, 0.9929], ["Ga", 0.45, 0.4053, 0.1708], ["N", 0.4284, 0.7186, 0.8986], ["Ga", 0.2658, 0.7241, 0.8236], ["Er", 0.3911, 0.0928, 0.664], ["Ga", 0.0151, 0.7492, 0.5033], ["N", 0.7254, 0.4779, 0.3981], ["O", 0.2646, 0.0856, 0.2302], ["O", 0.7294, 0.7711, 0.4554], ["O", 0.4003, 0.1419, 0.9669], ["O", 0.0344, 0.9052, 0.1283], ["Ga", 0.5525, 0.1555, 0.8909], ["Er", 0.679, 0.0869, 0.5927], ["O", 0.0739, 0.4439, 0.6734], ["Ga", 0.447, 0.6178, 0.2265], ["O", 0.9612, 0.8293, 0.3773], ["Ga", 0.1055, 0.9528, 0.8557], ["O", 0.5598, 0.5192, 0.8001], ["O", 0.8057, 0.2256, 0.7731], ["N", 0.5481, 0.3156, 0.9065], ["O", 0.6858, 0.7265, 0.7229], ["O", 0.1653, 0.6861, 0.4776], ["Ga", 0.4985, 0.5795, 0.9446], ["O", 0.7839, 0.961, 0.2552], ["N", 0.9277, 0.6253, 0.8852], ["N", 0.2737, 0.2375, 0.7412], ["Ga", 0.17, 0.3528, 0.155], ["Er", 0.978, 0.0153, 0.5828], ["O", 0.9269, 0.1066, 0.9928], ["O", 0.3561, 0.9301, 0.0665], ["Er", 0.7462, 0.5935, 0.8332], ["O", 0.242, 0.8775, 0.827], ["O", 0.0592, 0.1844, 0.5851], ["N", 0.8155, 0.7106, 0.1851], ["O", 0.7424, 0.2661, 0.5604], ["Ga", 0.1323, 0.5685, 0.5794], ["Er", 0.9223, 0.3228, 0.643], ["Er", 0.1863, 0.1305, 0.4142], ["Ga", 0.118, 0.1852, 0.7458], ["Er", 0.0797, 0.0764, 0.1241], ["Er", 0.8362, 0.9902, 0.8778], ["Er", 0.265, 0.8355, 0.5234], ["O", 0.3505, 0.7385, 0.1821], ["O", 0.0479, 0.2576, 0.1576], ["N", 0.8277, 0.3444, 0.0149], ["Ga", 0.9971, 0.4656, 0.3634], ["Er", 0.5096, 0.82, 0.7444], ["O", 0.8254, 0.0501, 0.4773], ["N", 0.5326, 0.11, 0.1983], ["Ga", 0.6266, 0.234, 0.2382], ["N", 0.6147, 0.3782, 0.1639], ["N", 0.2708, 0.4803, 0.5545], ["O", 0.6556, 0.6146, 0.0076], ["O", 0.9852, 0.8546, 0.8689], ["O", 0.8186, 0.9626, 0.6872], ["Er", 0.3731, 0.9226, 0.2619], ["Ga", 0.8625, 0.0837, 0.3273], ["O", 0.0277, 0.2967, 0.8276], ["O", 0.0263, 0.0767, 0.3249], ["O", 0.7846, 0.4718, 0.6874], ["Ga", 0.8974, 0.2398, 0.9092], ["O", 0.5599, 0.6123, 0.5272], ["O", 0.309, 0.274, 0.4258], ["Ga", 0.3852, 0.1593, 0.1465], ["Ga", 0.464, 0.2595, 0.4786], ["Ga", 0.423, 0.7926, 0.0427], ["O", 0.5633, 0.8389, 0.1179], ["O", 0.0823, 0.8695, 0.5879], ["O", 0.5745, 0.3038, 0.3778], ["O", 0.5908, 0.6579, 0.2801], ["N", 0.4217, 0.4893, 0.3238]]}, "run_times": ["r²SCAN and HSE06 on the channel's crystal in our DFT code (8 atoms): 8 s on 16 vCPUs (Intel Xeon).", "melt, quench and vibrations of the glass with PET-MAD, 6 runs (118 atoms): 2,318 to 2,436 s each on 4 vCPUs (AMD EPYC).", "r²SCAN relaxation of the glass in our DFT code, 6 runs (118 atoms): 229 to 570 s each on 16 vCPUs (AMD EPYC, Intel Xeon).", "levels of the glass in our DFT code, once with HSE06 and twice with dielectric-dependent PBE0, 6 runs (118 atoms): 442 to 750 s each on 16 vCPUs (AMD EPYC, Intel Xeon).", "melt and quench of the insulator on the channel with PET-MAD, 10 runs (285 atoms): 1,213 to 3,569 s each on 16 vCPUs (AMD EPYC).", "r²SCAN relaxation of the stack in our DFT code, 10 runs (381 atoms): 244 to 696 s each on 16 vCPUs (AMD EPYC, Intel Xeon)."]}